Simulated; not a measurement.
{"formula": "Ba8RhP3Br4", "space_group": "R-3m", "property": "electric field gradients and quadrupole couplings", "method": {"name": "r²SCAN+rVV10", "program": "dft", "known_error": "In our tests on 74 crystals, 83 quadrupole couplings of various elements lay typically 10% from the measured ones, and within 25% four times in five, though small ones can be far off."}, "notes": ["The gradients are for atoms at rest. Vzz is the tensor's principal value of largest size. A coupling is the size of eQVzz/h, for the isotope's tabulated quadrupole moment Q (Stone, IAEA, INDC(NDS)-0833, 2021). A site's number counts its element's sites in the structure's order.", "The remaining notes are on the crystal's structure and ground state.", "In our tests on compounds of Rh, Ir, Pd, Pt or Au with oxygen or a halogen, the gap in r²SCAN+rVV10 was typically 30 to 50% narrower than HSE06's, which may itself be too wide."], "values": {"sites": {"Ba1": {"Vzz_1e21_V_per_m2": 3.2, "asymmetry": 0.0, "isotope": "137Ba", "quadrupole_coupling_size_MHz": 18.2, "highest_NQR_line_MHz": 9.12}, "Ba2": {"Vzz_1e21_V_per_m2": 6.84, "asymmetry": 0.51, "isotope": "137Ba", "quadrupole_coupling_size_MHz": 39.0, "highest_NQR_line_MHz": 20.3}, "Rh": {"Vzz_1e21_V_per_m2": -0.41, "asymmetry": 0.0}, "P": {"Vzz_1e21_V_per_m2": 1.53, "asymmetry": 0.07}, "Br1": {"Vzz_1e21_V_per_m2": -1.67, "asymmetry": 0.0, "Vzz_axis": "along c", "isotope": "79Br", "quadrupole_coupling_size_MHz": 12.5, "highest_NQR_line_MHz": 6.23}, "Br2": {"Vzz_1e21_V_per_m2": -0.92, "asymmetry": 0.78, "Vzz_axis": "at 44° to its shortest bond (to Ba)", "isotope": "79Br", "quadrupole_coupling_size_MHz": 6.88, "highest_NQR_line_MHz": 3.77}}}, "structure": {"cell": {"a": 9.244, "c": 23.436}, "sites": [["Ba", "6c", 0, 0, 0.261], ["Ba", "18h", 0.1637, 0.8363, 0.0703], ["Rh", "3a", 0, 0, 0], ["P", "9e", 0.5, 0, 0], ["Br", "3b", 0, 0, 0.5], ["Br", "9d", 0.5, 0, 0.5]], "relaxed_in": "r²SCAN+rVV10", "starting_structure": "a calculated one from the Alexandria database"}, "ground_state": {"method": "r²SCAN+rVV10", "program": "dft", "energy_above_hull_meV_per_atom": 0, "magnetic_order": "none"}, "notes_on_the_results": {"notes": ["By Löwdin's projections, Br1's p orbital along the axis of Vzz holds 1.80 electrons, and the two across it 1.81 each on average; Br2's p orbital along the axis of Vzz holds 1.80 electrons, and the two across it 1.81 each on average. These counts move charge from anions to cations, so they compare only between sites with like neighbours, and to about 0.03 electron. In our tests an imbalance of under 0.2 electron followed the gradient poorly."]}, "run_times": {"this_property": ["r²SCAN+rVV10 single point with electric field gradients (16 atoms, 4×4×4 k-mesh): 46 s on 4 vCPUs (Intel Xeon).", "r²SCAN+rVV10 single point (16 atoms, 4×4×4 k-mesh): 49 s on 4 vCPUs (Intel Xeon).", "Together these used 6.3 vCPU-minutes."]}}